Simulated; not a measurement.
{"property": "adsorption energy", "adsorbate": "TiBr4", "adsorbate_name": "titanium tetrabromide", "adsorbate_formula": "Br4Ti", "surface": "a free monolayer of MoS₂", "series": ["Adsorption of compounds of Ti on a free monolayer of MoS₂, changing the ligands"], "definition": "The energy of the slab with one adsorbate, less those of the relaxed clean slab and the free adsorbate, so that a negative one means binding. It has no zero-point, thermal or spin–orbit term.", "method": "Plane-wave PAW DFT, with a dipole correction and Gaussian smearing of 0.01 eV, extrapolated to none. r²SCAN+rVV10 relaxed the slabs at a cutoff of 570 eV with a shifted 2×2 mesh. rev-vdW-DF2, RPBE-D3, HSE06-D3 and ωB97M-V are self-consistent single points on those structures, at 510 eV (570 for ωB97M-V). D3 is the dftd3 library's, with zero damping for RPBE and Becke–Johnson damping for HSE06. The free adsorbate is in a box, at Γ. The DFT code's cutoffs are the middle of a smooth edge, and its single points have its search for lower electronic states. The slab's runs have no spin, and that with the adsorbate was tested for a magnetic state.", "slab": "The sheet has the bulk crystal's lattice, and one atom is held so that it can't drift. Its cell has 32 S and 16 Mo, and one adsorbate on one side, which is 0.72 per nm².", "search": "The learned potential PET-MAD with D3 and another learned potential proposed poses from 208 starts and 48 further moves. DFT took a few steps in 6 trials, and went on to relax 4. The search was for the whole molecule, and didn't look for its reactions, whose products may lie much lower. Starts were put in contact, so a barrier may lie between the gas and a structure here.", "known_errors": "Against 9 measured energies of hydrocarbons, N₂ and CO on graphite or graphene, r²SCAN+rVV10 passed our check. It missed them by 0.01 eV on average (3% of their mean), and changes between like cases by 0.02 eV (7%). The other methods' errors in the energies were 6% in rev-vdW-DF2 and 6% in RPBE-D3. None of those adsorbates had Br or Ti, so this case counts as unchecked. In 76 adsorptions of molecules on silicon and, less often, its oxide and nitride, mostly weak ones, the mean differences from our values corrected to CCSD(T) were 8% (0.05 eV) for r²SCAN+rVV10, 10% for rev-vdW-DF2, 12% for ωB97M-V, 15% for RPBE-D3 and 17% for HSE06-D3. In 70 random cases, two searches that were at least as thorough as this one differed by over 0.05 eV in five (by up to 1.2 eV, or about 50%), and in a sixth only one of them found a minimum with the molecule whole. So a lower structure is missed in a few per cent or more. In 25 cases, 1.3 to 2 times the area moved the energy by 0.02 eV on average (1%), and 0.19 at most. In 27 cases on nine crystalline faces, a slab half as thick again moved it by 0.01 eV on average (1%) and 0.08 at most, but on rutile TiO₂(110) the thickness moved it by up to 0.3 eV (12%).", "adsorption_energy_eV": {"r²SCAN+rVV10": -0.47, "rev-vdW-DF2": -0.46, "RPBE-D3": -0.57, "HSE06-D3": -0.86, "ωB97M-V": -0.58}, "agreement": "The 5 functionals agree on the sign. They span 0.40 eV, or 85% of r²SCAN+rVV10's value.", "in_r²SCAN+rVV10": {"geometry": {"about": "A bond here is a distance within 0.4 Å of the sum of two covalent radii, or 0.3 Å with H.", "binding": "No atom of it is within bonding distance of the surface, and it has no ordinary hydrogen bond.", "pair_that_comes_nearest_to_a_bond_ang": {"adsorbate Ti to surface S": 4.08}, "height_of_its_lowest_Br_over_the_outermost_S_ang": 3.33, "its_most_changed_bonds_free_and_adsorbed_ang": {"Br–Ti": [[2.32, 2.323], [2.32, 2.323], [2.321, 2.319], [2.321, 2.323]]}, "largest_move_in_the_slab_but_for_H_ang": {"S": 0.01}, "shortest_distance_to_its_periodic_images_ang": 8.89}, "parts_of_the_energy_eV": {"straining_the_slab": 0.0, "straining_the_adsorbate": 0.0, "joining_the_two_in_those_shapes": -0.47}, "rVV10's_term_within_the_whole_eV": -0.37, "bader_charges_e": {"net_on_the_adsorbate's_atoms": 0.01}, "dipole_of_the_free_adsorbate_debye": 0.0, "shift_of_the_vacuum_level_on_adsorption_eV": -0.03, "vibrations": {"about": "Harmonic and unscaled. The slab is fixed. Modes against the surface are rough, and those under 100 cm⁻¹ aren't listed.", "free_per_cm": [396, 395, 395, 232], "adsorbed_per_cm": [394, 390, 390, 231], "change_of_zero_point_energy_on_adsorption_eV": 0.01}, "structure": {"about": "In Å, from the slab's nearest atom, with z along the outward normal.", "cell_ang": [[12.693, 0.0, 0.0], [-6.346, 10.992, 0.0], [0.0, 0.0, 24.0]], "adsorbate": ["Ti 1.58 -2.75 4.09", "Br 1.58 -2.75 6.41", "Br -0.32 -1.65 3.33", "Br 3.49 -1.65 3.33", "Br 1.58 -4.94 3.33"], "nearest_atoms_of_the_slab": ["S 0.00 0.00 0.00", "S -0.01 -5.50 0.00", "S 3.17 0.00 0.00", "S 4.76 -2.76 0.00", "S 3.18 -5.50 0.00", "S -1.59 -2.76 0.00", "S 1.59 -2.75 0.01", "S -3.17 -0.01 0.00", "S 6.34 -0.01 0.00", "S 1.59 -8.25 0.00"]}}, "orbital_levels_from_the_vacuum_eV": {"about": "A thin slab's edges differ from a thick crystal's, and may be those of either face. An empty level within 1.2 eV of the vacuum is left out.", "r²SCAN+rVV10": {"clean_slab_over_the_whole_zone": {"highest_filled": -6.16, "lowest_empty": -4.4}, "free_adsorbate": {"highest_filled": -7.85, "lowest_empty": -4.44}, "clean_slab_on_the_mesh": {"highest_filled": -6.19, "lowest_empty": -4.34}, "with_the_adsorbate_on_the_mesh": {"highest_filled": -6.15, "lowest_empty": -4.47, "shares_of_those_on_the_adsorbate": [0.01, 0.97]}}, "HSE06": {"clean_slab_over_the_whole_zone": {"highest_filled": -6.38, "lowest_empty": -4.23}, "free_adsorbate": {"highest_filled": -8.35, "lowest_empty": -4.05}, "clean_slab_on_the_mesh": {"highest_filled": -6.44, "lowest_empty": -4.16}, "with_the_adsorbate_on_the_mesh": {"highest_filled": -6.43, "lowest_empty": -4.15, "shares_of_those_on_the_adsorbate": [0.01, 0.0]}}}, "runs_below": "They are those on the slab with its adsorbate, and any that ran out of memory. The references' had like inputs, and are left out with their warnings. The first steps were stopped after six on purpose, which the DFT code can call a failure.", "run_times": ["relaxations with a learned potential, and not DFT (53 atoms): 10 s on one shared H100.", "search for poses with the learned potential PET-MAD-S 1.6.0 and D3 (53 atoms): 369 s on 16 vCPUs (AMD EPYC).", "r²SCAN+rVV10 first steps from several poses in the DFT code, 2 runs (53 atoms): 152 to 364 s each on 8 vCPUs (AMD EPYC).", "r²SCAN+rVV10 forces at displaced structures, for vibrations, in the DFT code (53 atoms): 1,117 s on 8 vCPUs (AMD EPYC).", "r²SCAN+rVV10 single point, 2 runs (53 atoms): 659 to 1,565 s each on 8 vCPUs (AMD EPYC, Intel Xeon).", "rev-vdW-DF2 and RPBE single points (53 atoms): 40 s on 8 vCPUs (AMD EPYC).", "HSE06 single point (53 atoms): 664 s on 8 vCPUs (AMD EPYC).", "run in the DFT code that needed more memory: 1,340 s on 8 vCPUs (AMD EPYC).", "ωB97M-V single point (53 atoms): 3,836 s on 16 vCPUs (Intel Xeon)."]}